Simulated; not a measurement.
{"formula": "TlBiTe2", "space_group": "R-3m", "property": "relaxed structure and ground state", "method": {"name": "r²SCAN-L", "program": "VASP 6.6.1", "in_general": "The crystal is relaxed with density functional theory in VASP, a plane-wave PAW code, using r²SCAN-L, a meta-GGA functional that takes the density's Laplacian in place of the orbitals' kinetic energy, with spin. DFT starts from a learned potential's guess (PET-MAD or PET-OMat) where that lies near the starting structure, and from the starting structure too where the guess goes far. A few collinear magnetic orders are tried wherever a moment survives, and the relaxation keeps the starting symmetry unless such an order lowers it. All this is at 0 K, for perfectly ordered crystals, without zero-point energy, spin–orbit coupling, a Hubbard U or long-range dispersion forces. VASP gives the energies, forces and stresses, and our own optimiser moves the atoms and the cell, with the stress corrected for the finite cutoff. With moments it converges badly in VASP at these settings. In our tests on 16 small magnets a tenth of its runs failed, and only four crystals had a result after four or more hours on 16 CPUs. Four elements that it doesn't take here converged in it to energies that seem too low by over 0.1 eV per atom, and a compound could do the same.", "caveats": ["Spin–orbit coupling, which is left out, may narrow or close this gap. In our tests on 266 insulators with bismuth, pooled over methods from PBE and r²SCAN to hybrids and G₀W₀, it took 0.45 eV off the gap in the median, and up to 1.7.", "In our tests this functional took one or more elements, which it isn't run on, to energies that seem too low by over 0.1 eV per atom. A compound could do the same."]}, "values": {"volume_Å3_per_atom": 36.03, "density_g_per_cm3": 7.7, "formation_energy_eV_per_atom": -0.366, "band_gap_eV": 0.72, "least_direct_gap_eV": 0.72, "magnetic_order": "none"}, "structure": {"cell": {"a": 4.556, "c": 24.05}, "sites": [["Tl", "3a", 0, 0, 0], ["Bi", "3b", 0, 0, 0.5], ["Te", "6c", 0, 0, 0.2401]], "relaxed_in": "r²SCAN-L", "starting_structure": "a calculated one from the Materials Project", "before_relaxation": {"space_group": "R-3m", "cell": {"a": 4.553, "c": 23.891}, "sites": [["Tl", "3a", 0, 0, 0], ["Bi", "3b", 0, 0, 0.5], ["Te", "6c", 0, 0, 0.2407]]}}, "measured": ["Measured at an unlisted temperature: a = 4.527 Å and c = 23.118 Å (Hockings and White, Acta Crystallographica 14, 328, 1961; COD 2310403). The relaxed volume is 5.4% larger. Only the cell is compared, since that entry's coordinates are uncertain."], "notes_on_the_results": {"notes": ["Relaxed TlBiTe₂: space group R-3m, 4 atoms in the primitive cell, 36.03 Å³ per atom, 7.70 g/cm³", "Neighbours: Tl has 6 Te at 3.46 Å [TlTe₆ octahedron, angles 82 to 98°]. Bi has 6 Te at 3.17 Å [BiTe₆ octahedron]. Te has 3 Bi at 3.17 Å and 3 Tl at 3.46 Å.", "Formation energy: −0.366 eV per atom, from hcp Tl (space group P6_3/mmc), rhombohedral Bi (space group R-3m) and trigonal Te (space group P3_121).", "Magnetism: no moments survive from a start with parallel spins.", "Band gap (r²SCAN-L): 0.72 eV, direct, at Γ. The valence bands are as high at a point near k = (0.12, 0, 1.14), to within 0.01 eV. Spin–orbit coupling, which is left out, may narrow or close this gap. In our tests on 266 insulators with bismuth, pooled over methods from PBE and r²SCAN to hybrids and G₀W₀, it took 0.45 eV off the gap in the median, and up to 1.7. Here k is in the reciprocal axes of the conventional cell."]}, "run_times": {"this_calculation": ["VASP, r²SCAN-L single point (4 atoms, 32 k-points, spin-polarised, light settings): 92 s on 4 vCPUs (Intel Xeon).", "The learned potential PET-OMat, finite-difference Hessian to precondition DFT's relaxation, 2 runs (4 atoms): 8 to 10 s each on 4 vCPUs.", "VASP, r²SCAN-L relaxation (4 atoms, 64 k-points, 4 steps): 9.8 min on 4 vCPUs (AMD EPYC).", "VASP, r²SCAN-L relaxation (4 atoms, 196 k-points, 10 steps): 42 min on 16 vCPUs (Intel Xeon).", "VASP, r²SCAN-L relaxation, with its SCF unconverged (4 atoms, 196 k-points): 35 min on 16 vCPUs (AMD EPYC).", "VASP, check of an input that wasn't run, unfinished: 2 s on 16 vCPUs (AMD EPYC).", "VASP, r²SCAN-L single point with band energies (4 atoms, 196 k-points, bands at 145 k-points): 5.4 min on 16 vCPUs (Intel Xeon).", "Together these used 23 vCPU-hours."]}}